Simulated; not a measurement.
{"material": "amorphous SiO₂/largely crystalline HfO₂ with an oxide layer of 50% Sc and 50% W", "family": "dipole layers between amorphous silica and largely crystalline hafnia", "design": {"dopant": "W", "codopant": "Sc", "share": 50}, "added_cations_1e14_per_cm2": {"Sc": 3.63, "W": 3.63}, "method": "Learned potentials made this structure. NEP89 quenched the two films, and PET-MAD relaxed them, and then, with every mass set to 25 u, melted the middle of the stack at 5000 K, held it at 3200 K for 4.5 ps, cooled it to 1400 K in 9 ps and then to 100 K, and relaxed it. r²SCAN at 500 eV (PAW, Γ point, dipole correction) then relaxed it for up to 12 steps, towards 0.12 eV/Å. Atoms tagged 0 stayed where the potentials put them, and those tagged 2 moved as one body. The undoped stacks' and crystalline oxides' values were calculated beforehand in the DFT code, with the same PAW files. A threshold shift is the vacuum step of a blank, which is the same stack with a layer of HfO₂, less this stack's.", "check_against_measurements": "This method missed its check: for six elements, differences between mean shifts were 0.32 V off, where 0.25 was allowed and predicting no change gives 0.44. That supports a large change's direction, and not its size. The other quantities are unchecked. Measured with Sc alone, in other stacks: −0.05 V for a whole film of its oxide, with fixed charge taken out (Adachi et al., ECS Transactions 11(4), 157, 2007). No measured shift was compared for W.", "limits": "There is no silicon channel, gate metal or fixed charge, and the layer was put at the interface by hand. The potentials have no explicit long-range electrostatics. PET-MAD's energies favour large dipoles more than r²SCAN's do, so it probably exaggerates differences between layers. The slab's free faces can set its gap. The melt's height is fixed by an assumed volume for each oxide, which the added thickness mostly repeats.", "note": "This is one small glass. Its step scatters from glass to glass by 0.6 to 1.2 V, depending on the layer, so only the mean of many is a prediction. A state's shares are as the DFT code divides it among the atoms, and another division would give other shares.", "zero_of_the_shifts": "The blank only adds HfO₂ to HfO₂, which should shift nothing, yet its vacuum step lies 0.26 ± 0.05 V from that of the stack with no layer, for an unknown cause. So the zero of these shifts is unsure by about that much, and those from the blank were mostly more negative than the measured ones. This layer's mean shift is negative from the blank and positive from the stack with no layer, so the calculation doesn't show which way it moves a threshold.", "threshold_shift_of_all_cells_V": {"mean": -0.121, "standard_error": 0.074, "cells": 128, "mean_from_the_stack_with_no_layer": 0.144}, "r2SCAN": {"vacuum_step_hafnia_less_silica_eV": -0.202, "slab_gap_eV": 3.187, "highest_filled_state_shares": {"O": 0.95, "Si": 0.0, "Hf": 0.04, "W": 0.0, "Sc": 0.01}, "lowest_empty_state_shares": {"O": 0.38, "Si": 0.01, "Hf": 0.0, "W": 0.49, "Sc": 0.12}, "threshold_shift_V": -1.194, "largest_force_left_eV_per_angstrom": 0.09, "dopants": {"Sc": {"effective_coordination_number": 4.79, "oxygen_bond_angstrom": 2.066, "share_of_its_oxygens_on_Si": 0.35, "share_of_its_oxygens_on_Hf": 0.35}, "W": {"effective_coordination_number": 4.14, "oxygen_bond_angstrom": 1.801, "share_of_its_oxygens_on_Si": 0.17, "share_of_its_oxygens_on_Hf": 0.44}}, "Si_O_Si_bridges": 44, "oxygens_on_one_Si": 8, "O_O_bonds": 0}, "structure_from_the_learned_potentials": {"cell_angstrom": [10.5, 10.5, 30.0], "elements": "O O Si O Si O O O O O Si Si O O O O O O O Si O O Si O O O O O Si O O O O Si O Si O Si O O Si O O O Si O O O Si O Si Si Si Si Si O O O O O O O O O Si Si Si Si O Si O Si O O O Hf O O O O O O O Hf Hf O O O O O Hf Hf O O O O O O Hf Hf O O Hf O Hf O O Hf Hf O Hf Hf O O Hf O Hf O O Hf O O O O O O Hf O Hf O O Hf O O O Hf O Hf Hf O O Hf Hf O O O W W W O O Sc O O O O Sc O O O Sc O O O Sc W O O O O", "tags": "11101100100001111100010011001010101110101001101101000000001100000111111121221212111222211121221111211111122112211222122221212222112211121122211211111111111111111111111111", "positions_angstrom": [[10.34, 3.387, 12.347], [10.379, 3.997, 9.723], [2.008, 0.567, 9.719], [2.556, 7.418, 8.938], [10.348, 2.774, 10.822], [8.779, 1.657, 13.56], [2.048, 0.667, 8.111], [3.734, 3.728, 6.177], [1.397, 9.612, 10.07], [0.396, 8.59, 7.893], [4.088, 7.032, 8.588], [5.14, 9.681, 7.059], [4.251, 5.845, 7.5], [2.646, 4.999, 12.522], [4.799, 4.669, 11.736], [7.763, 4.222, 12.73], [0.389, 7.296, 10.288], [6.837, 9.835, 13.199], [7.866, 5.01, 7.788], [4.957, 4.532, 6.862], [5.914, 10.472, 8.26], [8.107, 0.041, 9.677], [1.022, 4.642, 8.751], [4.654, 8.32, 7.798], [6.108, 1.632, 10.587], [6.384, 8.801, 10.354], [7.579, 8.41, 8.089], [7.849, 2.363, 8.528], [9.035, 3.227, 13.372], [9.134, 9.117, 6.017], [8.996, 3.906, 14.856], [1.551, 3.405, 7.839], [7.232, 4.368, 10.144], [1.189, 8.236, 9.241], [2.366, 1.166, 14.835], [10.028, 7.246, 11.65], [4.82, 8.343, 12.32], [7.139, 3.821, 8.608], [0.146, 7.049, 15.979], [9.204, 5.132, 5.645], [3.267, 4.316, 11.131], [6.347, 9.361, 5.983], [3.873, 10.435, 6.386], [2.352, 4.795, 9.837], [4.158, 4.856, 13.281], [7.524, 7.031, 5.902], [6.699, 6.524, 11.738], [1.018, 1.687, 10.438], [2.306, 0.413, 6.527], [3.583, 0.486, 10.138], [7.704, 5.474, 6.24], [7.001, 9.549, 9.083], [0.225, 5.644, 6.033], [2.143, 3.384, 6.297], [7.676, 8.526, 6.464], [5.615, 3.677, 8.079], [6.231, 4.824, 5.833], [2.024, 1.841, 5.794], [4.801, 6.79, 10.006], [8.865, 2.079, 10.866], [0.423, 7.21, 5.577], [0.58, 5.734, 7.627], [1.295, 9.807, 5.862], [1.266, 4.502, 5.468], [0.193, 8.676, 6.302], [5.653, 7.599, 11.14], [7.648, 5.257, 11.424], [7.638, 1.563, 9.949], [9.098, 5.959, 11.35], [5.249, 9.67, 13.214], [3.553, 2.695, 11.138], [4.531, 1.375, 11.123], [9.191, 6.927, 22.697], [5.717, 5.841, 18.963], [7.441, 9.68, 24.47], [5.694, 8.391, 24.091], [3.898, 0.232, 20.801], [2.195, 4.408, 22.507], [4.074, 8.245, 20.215], [3.945, 1.997, 24.529], [4.029, 5.081, 17.194], [0.058, 1.128, 17.047], [7.504, 0.316, 20.855], [9.197, 3.149, 24.095], [0.443, 0.564, 22.996], [5.699, 4.399, 22.51], [0.447, 1.998, 24.524], [3.8, 2.333, 16.963], [0.4, 0.286, 20.836], [5.743, 0.82, 19.145], [9.192, 8.392, 24.089], [9.189, 9.419, 20.449], [3.938, 9.682, 24.465], [7.442, 7.24, 24.517], [4.115, 3.025, 20.226], [2.118, 0.212, 18.909], [3.903, 5.519, 20.771], [4.818, 9.387, 14.782], [7.443, 5.808, 22.991], [7.533, 1.69, 19.079], [9.096, 0.281, 18.937], [2.011, 5.505, 18.91], [5.741, 9.591, 20.323], [2.07, 2.708, 18.865], [2.261, 9.332, 20.36], [3.94, 7.242, 24.517], [3.943, 4.437, 24.463], [2.206, 4.102, 20.356], [0.463, 1.52, 19.164], [0.438, 9.683, 24.461], [3.941, 5.811, 22.991], [7.508, 6.999, 19.154], [7.45, 5.611, 20.828], [7.447, 1.995, 24.532], [3.944, 0.564, 23.003], [0.445, 4.438, 24.458], [3.678, 6.723, 18.832], [5.697, 9.65, 22.512], [2.194, 6.93, 22.693], [5.697, 3.146, 24.097], [2.196, 1.678, 22.709], [7.481, 3.078, 20.567], [5.693, 6.924, 22.7], [7.46, 8.263, 20.698], [2.19, 9.654, 22.507], [9.195, 4.403, 22.507], [2.196, 3.149, 24.093], [5.696, 1.674, 22.715], [3.754, 1.444, 18.873], [2.041, 7.982, 18.748], [9.194, 1.678, 22.711], [7.444, 0.561, 23.004], [0.401, 5.575, 20.859], [0.4, 3.03, 20.663], [6.217, 8.595, 18.552], [2.192, 8.394, 24.086], [0.428, 8.25, 20.689], [5.715, 4.313, 20.419], [0.442, 5.813, 22.985], [7.448, 4.436, 24.465], [9.187, 9.653, 22.51], [9.227, 4.228, 20.375], [0.378, 6.857, 19.234], [0.443, 7.242, 24.513], [0.372, 6.929, 13.087], [9.233, 8.168, 18.71], [2.733, 2.671, 15.54], [5.327, 9.106, 16.604], [9.898, 7.606, 14.54], [4.403, 10.369, 17.358], [6.192, 3.38, 18.46], [7.106, 5.178, 14.664], [7.966, 1.539, 16.977], [6.961, 5.885, 16.709], [9.364, 2.956, 18.657], [9.162, 5.66, 18.902], [8.655, 10.24, 13.145], [5.243, 5.696, 14.096], [1.173, 3.407, 15.988], [7.104, 9.385, 16.334], [8.944, 10.345, 16.902], [4.412, 7.611, 17.038], [4.623, 0.539, 12.526], [3.742, 3.591, 14.28], [9.629, 2.794, 16.591], [5.729, 4.605, 17.166], [9.342, 8.618, 12.144], [9.587, 9.401, 14.876], [8.326, 6.833, 14.427], [6.106, 3.687, 15.693]]}, "structure_after_r2SCAN": {"cell_angstrom": [10.5, 10.5, 30.0], "elements": "O O Si O Si O O O O O Si Si O O O O O O O Si O O Si O O O O O Si O O O O Si O Si O Si O O Si O O O Si O O O Si O Si Si Si Si Si O O O O O O O O O Si Si Si Si O Si O Si O O O Hf O O O O O O O Hf Hf O O O O O Hf Hf O O O O O O Hf Hf O O Hf O Hf O O Hf Hf O Hf Hf O O Hf O Hf O O Hf O O O O O O Hf O Hf O O Hf O O O Hf O Hf Hf O O Hf Hf O O O W W W O O Sc O O O O Sc O O O Sc O O O Sc W O O O O", "tags": "11101100100001111100010011001010101110101001101101000000001100000111111121221212111222211121221111211111122112211222122221212222112211121122211211111111111111111111111111", "positions_angstrom": [[10.339, 3.399, 12.314], [10.376, 3.987, 9.708], [2.003, 0.561, 9.715], [2.556, 7.418, 8.938], [10.344, 2.766, 10.804], [8.835, 1.684, 13.63], [2.048, 0.667, 8.111], [3.734, 3.728, 6.177], [1.398, 9.608, 10.07], [0.396, 8.59, 7.893], [4.088, 7.032, 8.588], [5.14, 9.681, 7.059], [4.251, 5.845, 7.5], [2.605, 5.073, 12.391], [4.774, 4.665, 11.667], [7.739, 4.181, 12.614], [0.388, 7.281, 10.262], [6.812, 9.881, 13.063], [7.866, 5.01, 7.788], [4.957, 4.532, 6.862], [5.914, 10.472, 8.26], [8.103, 0.049, 9.664], [1.022, 4.642, 8.751], [4.654, 8.32, 7.798], [6.098, 1.67, 10.527], [6.427, 8.766, 10.337], [7.579, 8.41, 8.089], [7.849, 2.363, 8.528], [9.017, 3.256, 13.31], [9.134, 9.117, 6.017], [8.912, 4.012, 14.738], [1.551, 3.405, 7.839], [7.216, 4.402, 10.111], [1.189, 8.236, 9.241], [2.163, 1.062, 14.22], [9.998, 7.301, 11.607], [4.773, 8.39, 12.194], [7.139, 3.821, 8.608], [0.089, 6.902, 16.048], [9.204, 5.132, 5.645], [3.255, 4.348, 11.048], [6.347, 9.361, 5.983], [3.873, 10.435, 6.386], [2.358, 4.842, 9.762], [4.084, 4.866, 13.189], [7.524, 7.031, 5.902], [6.672, 6.513, 11.764], [1.005, 1.678, 10.419], [2.306, 0.413, 6.527], [3.583, 0.482, 10.097], [7.704, 5.474, 6.24], [7.001, 9.549, 9.083], [0.225, 5.644, 6.033], [2.143, 3.384, 6.297], [7.676, 8.526, 6.464], [5.615, 3.677, 8.079], [6.231, 4.824, 5.833], [2.024, 1.841, 5.794], [4.834, 6.762, 9.974], [8.853, 2.075, 10.871], [0.423, 7.21, 5.577], [0.58, 5.734, 7.627], [1.295, 9.807, 5.862], [1.266, 4.502, 5.468], [0.193, 8.676, 6.302], [5.654, 7.59, 11.112], [7.643, 5.278, 11.382], [7.633, 1.564, 9.94], [9.077, 5.999, 11.325], [5.213, 9.72, 13.077], [3.524, 2.729, 10.986], [4.516, 1.423, 11.043], [8.945, 6.787, 22.269], [5.45, 5.693, 18.567], [7.196, 9.54, 24.043], [5.448, 8.251, 23.663], [3.644, 0.089, 20.386], [1.95, 4.267, 22.079], [3.821, 8.108, 19.823], [3.7, 1.857, 24.102], [3.794, 4.816, 16.787], [-0.192, 0.887, 16.722], [7.236, 0.168, 20.459], [8.952, 3.008, 23.667], [0.197, 0.423, 22.569], [5.454, 4.259, 22.082], [0.201, 1.857, 24.096], [3.536, 2.023, 16.526], [0.194, 0.128, 20.437], [5.501, 0.7, 18.779], [8.946, 8.252, 23.662], [8.94, 9.254, 20.054], [3.693, 9.541, 24.037], [7.197, 7.099, 24.09], [3.871, 2.898, 19.836], [1.866, 0.085, 18.506], [3.643, 5.392, 20.348], [4.658, 9.394, 14.563], [7.197, 5.668, 22.563], [7.286, 1.551, 18.721], [8.868, 0.195, 18.657], [1.779, 5.384, 18.455], [5.481, 9.461, 19.936], [1.842, 2.583, 18.463], [1.997, 9.197, 19.938], [3.695, 7.101, 24.089], [3.698, 4.296, 24.035], [1.947, 3.989, 19.93], [0.234, 1.387, 18.774], [0.193, 9.542, 24.034], [3.696, 5.67, 22.563], [7.266, 6.837, 18.712], [7.212, 5.48, 20.388], [7.202, 1.855, 24.104], [3.698, 0.423, 22.575], [0.199, 4.298, 24.03], [3.437, 6.6, 18.444], [5.451, 9.51, 22.084], [1.948, 6.789, 22.265], [5.452, 3.005, 23.67], [1.95, 1.537, 22.281], [7.241, 2.96, 20.179], [5.447, 6.783, 22.273], [7.23, 8.114, 20.261], [1.945, 9.513, 22.079], [8.95, 4.262, 22.08], [1.95, 3.009, 23.665], [5.451, 1.534, 22.288], [3.506, 1.3, 18.484], [1.834, 7.874, 18.304], [8.948, 1.538, 22.283], [7.199, 0.42, 22.576], [0.172, 5.448, 20.388], [0.147, 2.902, 20.248], [5.947, 8.437, 18.178], [1.946, 8.253, 23.658], [0.16, 8.094, 20.18], [5.462, 4.158, 20.023], [0.197, 5.672, 22.557], [7.202, 4.296, 24.038], [8.942, 9.512, 22.083], [8.992, 4.117, 19.943], [0.154, 6.73, 18.689], [0.198, 7.102, 24.085], [0.351, 6.982, 13.041], [8.939, 8.128, 18.183], [2.522, 2.48, 15.106], [5.135, 8.919, 16.347], [9.923, 7.503, 14.566], [4.131, 10.112, 17.125], [5.932, 3.232, 18.069], [7.04, 5.216, 14.495], [7.7, 1.283, 16.659], [6.774, 5.832, 16.466], [9.105, 2.841, 18.238], [8.922, 5.57, 18.469], [8.649, 10.24, 13.099], [5.115, 5.736, 14.026], [0.957, 3.152, 15.576], [6.92, 9.147, 16.003], [8.708, 10.038, 16.727], [4.213, 7.391, 16.616], [4.618, 0.615, 12.445], [3.65, 3.528, 14.044], [9.303, 2.493, 16.207], [5.518, 4.487, 16.809], [9.312, 8.694, 11.989], [9.57, 9.279, 14.788], [8.337, 6.817, 14.336], [6.076, 3.615, 15.358]]}, "run_times": ["melt and quench of 2 cells with the learned potential PET-MAD, 64 runs (170 atoms): 4,254 to 5,451 s each on 4 vCPUs (AMD EPYC).", "r²SCAN relaxation, 128 runs (170 atoms): 150 to 1,060 s each on 16 vCPUs (AMD EPYC, Intel Xeon).", "HSE06 single point, 4 runs (170 atoms): 448 to 1,343 s each on 16 vCPUs (AMD EPYC, Intel Xeon)."]}